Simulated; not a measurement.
{"formula": "Fe2RhCl8", "space_group": "Cm", "property": "magnetic ordering temperature, exchange couplings and magnons", "method": {"name": "r²SCAN+U+rVV10 (U = 2.5 eV on Fe) fit to collinear orders' energies, with a classical Monte Carlo", "program": "The DFT code and UppASD 6.0.2", "known_error": "On oxides and fluorides with a U it was mostly too low, and came within a quarter of the measured ordering temperature for 7 of 9 in our first test but only 1 of 11 in a second, where it gave 0.1 to 2 times the measured one, and it was far too high for a ferromagnetic iodide."}, "notes": ["These values belong to the calculated collinear order, which may well not be the real one, and another order would have others.", "The couplings are from the energies of collinear orders, with the relaxed crystal held. 24 runs were made, in cells of up to 44 atoms. The k-meshes have 18 to 36 points.", "The model leaves out anisotropy, which can hold a collinear order against a small gain.", "The Curie–Weiss temperature is much rougher than an ordering temperature, and can have the wrong sign where couplings compete.", "A coupling's neighbours are the number of such pairs that an atom of its first site has, on average.", "With a U the couplings and magnons may still be too strong. Classical spins order too low, which can hide that in the temperature.", "An element's sites are numbered as they come in the structure.", "The remaining notes are on the crystal's structure and ground state.", "In our tests on five chlorides and bromides, the gap in r²SCAN with a U was up to 1.5 eV too narrow.", "r²SCAN+U+rVV10 can choose the wrong magnetic order, or give one to a crystal that really has none.", "With a U, an order of the d orbitals can distort a crystal far more than it really does."], "caution": "Some of these results are doubtful; see the notes after them.", "structure": {"cell": {"a": 13.212, "b": 6.887, "c": 5.985, "beta": 90.67}, "sites": [["Fe", "2a", 0, 0, 0], ["Fe", "2a", 0.3186, 0, 0.8626], ["Rh", "2a", 0.1508, 0, 0.4319], ["Cl", "2a", 0.3056, 0, 0.2471], ["Cl", "2a", 0.479, 0, 0.7665], ["Cl", "2a", 0.8428, 0, 0.0888], ["Cl", "2a", 0.9948, 0, 0.6234], ["Cl", "4b", 0.0841, 0.2399, 0.1855], ["Cl", "4b", 0.2177, 0.2341, 0.6716]], "relaxed_in": "r²SCAN+U+rVV10 (U = 2.5 eV on Fe)", "starting_structure": "a calculated one from the Alexandria database"}, "values": {"neel_temperature_K": null, "mean_field_temperature_K": null, "curie_weiss_temperature_K": 4.9, "model_keeps_the_order": false, "magnon_bandwidth_meV": null, "mean_spins_with_what_they_induce_μB": {"Fe2": 4.0, "Fe1": 5.0}, "chief_couplings": [{"pair": "Fe2–Fe1", "distance_Å": 4.27, "neighbours": 1, "spins": "parallel", "J_meV": 0.26}, {"pair": "Fe2–Fe1", "distance_Å": 4.27, "neighbours": 1, "spins": "opposed", "J_meV": 0.25}, {"pair": "Fe2–Fe1", "distance_Å": 4.3, "neighbours": 1, "spins": "parallel", "J_meV": 1.34}, {"pair": "Fe2–Fe1", "distance_Å": 6.62, "neighbours": 1, "spins": "parallel", "J_meV": 0.33}, {"pair": "Fe2–Fe1", "distance_Å": 6.67, "neighbours": 2, "spins": "half opposed", "J_meV": -0.22}, {"pair": "Fe1–Fe1", "distance_Å": 5.98, "neighbours": 2, "spins": "parallel", "J_meV": 0.84}, {"pair": "Fe1–Fe1", "distance_Å": 6.89, "neighbours": 2, "spins": "opposed", "J_meV": -0.37}, {"pair": "Fe1–Fe1", "distance_Å": 7.45, "neighbours": 2, "spins": "opposed", "J_meV": -0.34}, {"pair": "Fe1–Fe1", "distance_Å": 7.45, "neighbours": 2, "spins": "parallel", "J_meV": -0.32}, {"pair": "Fe2–Fe2", "distance_Å": 6.89, "neighbours": 2, "spins": "opposed", "J_meV": -0.05}, {"pair": "Fe2–Fe2", "distance_Å": 7.45, "neighbours": 2, "spins": "parallel", "J_meV": -0.11}, {"pair": "Fe2–Fe2", "distance_Å": 7.45, "neighbours": 2, "spins": "opposed", "J_meV": -0.09}]}, "ground_state": {"method": "r²SCAN+U+rVV10", "program": "dft", "energy_above_hull_meV_per_atom": 110, "magnetic_order": "antiferromagnetic", "kind_of_order_is_decided_in_this_method": false}, "notes_on_the_results": {"notes": ["Some of its fitted couplings may be false, so none of these values can be relied on.", "They are fitted to E = −Σ J e·e over pairs of unit vectors, so a positive J favours parallel spins. There are 16 couplings, out to 8.1 Å, which take in those of longer bonds. Of the couplings, 3 are too small to tell from none, and taken as none. The fit has no separate term for 3 bonds within that reach, the shortest at 7.97 Å, so their couplings are either missing or taken in by others. The fit misses the energies by 0.03 meV per spin, where those energies span 3.5 meV per spin.", "All of one atom's couplings add up to: Fe2 +1.74, Fe1 +4.17 meV. In such a sum each counts as positive where it favours this order. In the model, parallel spins lie 0.83 meV per spin above this order, with the structure held.", "Cooled in UppASD, the model ends in a spiral or canted state, 0.08 meV per spin below this order. That gain is 5.1% of the cooled state's energy. In that state the Fe2–Fe1 pairs at 4.27 Å that are parallel in this order have a mean cosine of −0.38, and the Fe1–Fe1 pairs at 7.45 Å that are parallel in this order have a mean cosine of −0.38.", "In a classical Monte Carlo (UppASD) the cooled state orders at 6.5 K, against 14 K in mean field. Since that state isn't the collinear order that was calculated, neither of its temperatures is given as a value.", "The fit has strong couplings of opposite signs at about 6.6 Å. They may stand in for a longer bond that it lacks, in which case its ordering temperature and magnons may be far off.", "With the same couplings, quantum spins that all had one S would have mean-field and Curie–Weiss temperatures (S + 1)/S times as large as these classical ones. But the model's moments differ in size, and if the real spins do too, no such factor holds.", "The remaining notes are on the crystal's structure and ground state.", "The crystal's relaxation began in space group C2/m with 11 atoms in the primitive cell, and didn't keep that symmetry.", "The magnetic order is undecided, since the lowest states are too close to rank with confidence."]}, "run_times": {"this_property": ["r²SCAN+U+rVV10 single point, 24 runs (spin-polarised): from 19 s (22 atoms, 36 k-points) to 2.5 min (44 atoms, 20 k-points) on 16 vCPUs, summing to 36 min.", "UppASD, classical Heisenberg Monte Carlo temperature scan with the model's ground state (4 spins and 26 couplings per cell, supercells of some thousands of spins): 47 s on 16 vCPUs (Intel Xeon).", "Together these used 9.7 vCPU-hours."]}}